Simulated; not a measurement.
{"material": "amorphous Sc₀.₈Al₀.₂O₁.₅ on Si", "family": "amorphous insulators on silicon, germanium and other cubic channels", "design": {"channel": "Si", "host": "Sc", "guest": "Al", "share": 0.2, "nitrogen": 0}, "what": "one periodic stack of amorphous Sc₀.₈Al₀.₂O₁.₅ and Si(001), with two interfaces", "formula": "Al10Sc40O91Si88", "method": "A stack is periodic, with two abrupt interfaces on Si(001), and has no native oxide, interlayer, hydrogen or fixed charge. The insulator has just enough extra anions to take the electrons of the faces' cut bonds. The insulator was melted and quenched between the faces by the learned potential PET-MAD, with every mass set to 25 u, under restraints that keep the channel whole, its back bonds free of anions, the anions apart and the film unpolarised. Then r²SCAN relaxed it for up to about eight steps at one k-point, with the channel's inner planes held, and lined up the two sides by the potentials at their atoms. The insulator's edges are medians over 6 cells of the glass alone, which PET-MAD quenched and r²SCAN relaxed. They are from PBE0 with 1/ε∞ of exact exchange, in one snapshot of PET-MAD's zero-point and 300 K vibrations. The channel's edges are HSE06's at r²SCAN's lattice, with the valence edge raised as spin–orbit coupling raises r²SCAN's. The code is our DFT code, but for the channel's lattice and spin–orbit shift and the glass's ε∞, which are VASP's.", "check_against_measurements": {"summary": "This method failed its check, against internal photoemission from one group on 12 channels and photoemission from seven groups on silicon. Between channels, a change in the insulator's conduction edge over the channel's valence edge was 0.68 eV off (root mean square), where 0.5 was allowed and predicting no change gives 0.70. A change of insulator was 0.69 eV off for electrons, against 0.64, and 0.87 for holes, against 0.92. Without silica, both were about twice as far off as predicting no change. Against internal photoemission, the conduction edges of insulators other than silica lay 0.5 eV too low on silicon, on average, and 0.5 eV too high on germanium. Barriers for holes were 0.7 eV too high on average, and Al₂O₃'s and HfO₂'s on silicon 0.9 to 2.3 eV too high. Nine of the alloy channels weren't compared, SiGe among them. The channel's gap, which the barrier for electrons subtracts, is unchecked, as are the density, the permittivity and the bonds.", "properties": {}}, "caveats": ["The potential feels no long-range field, and it sets where the ions near the interface end up, and so the interface's dipole. Melting eight pairs again in r²SCAN moved their mean barriers by up to 0.7 eV, and the standard errors leave that out.", "A stack has a gap if r²SCAN gives it over 0.3 eV at its one k-point. The others are averaged in, and the mean is unsound if they are the majority.", "By our own rule, a cell is partly crystallised if its cations' strongest Bragg peak is over half a perfect crystal's. Glassy ones have 0.15 to 0.4 of it, and some lie between.", "The hybrid's gaps of these glasses can miss those of real films by about 2 eV either way. Silica's is 9.9 eV against a measured 8.9 (Afanas'ev and Stesmans, 2000)."], "against_photoemission": "This very pair wasn't compared. In the check's Sc₂O₃ on Si, the insulator's conduction edge over the channel's valence edge is 0.33 eV below one group's measured value, and the barrier for holes is 0.51 eV above what follows from that group's gap of the insulator. This design may miss by another amount.", "this_stack": {"electron_barrier_ev": 0.887, "hole_barrier_ev": 4.033, "r2scan_gap_at_one_k_point_ev": 1.247}, "mean_of_all_stacks": {"electron_barrier_ev": 1.473, "hole_barrier_ev": 3.447, "percent_with_a_gap": 100.0}, "partly_crystallised": false, "strongest_bragg_peak_of_the_cations": 0.177, "mean_atom_of_the_channel_faces": {"bonds_to_insulator_anions": 2.062, "bonds_to_insulator_cations": 0.0, "bonds_along_the_face": 0.0, "share_with_under_four_bonds": 0.0}, "largest_force_left_ev_angstrom": 0.077, "quench_ps": 13.8, "structure_from_learned_potential": {"lattice_angstrom": [[10.88, 0.0, 0.0], [0.0, 10.88, 0.0], [0.0, 0.0, 31.792]], "sites_fractional": [["Si", 0.025, 0.0249, 0.4312], ["Si", 0.2215, 0.2385, 0.4231], ["Si", 0.9801, 0.4837, 0.4299], ["Si", 0.274, 0.7617, 0.431], ["Si", 0.4702, 0.9828, 0.431], ["Si", 0.7772, 0.2689, 0.4253], ["Si", 0.5363, 0.5184, 0.4312], ["Si", 0.7435, 0.7302, 0.4346], ["Si", 0.1151, 0.3788, 0.3827], ["Si", 0.3692, 0.1226, 0.3852], ["Si", 0.1292, 0.8736, 0.3891], ["Si", 0.3827, 0.6214, 0.3886], ["Si", 0.6308, 0.376, 0.3846], ["Si", 0.881, 0.1215, 0.3855], ["Si", 0.6269, 0.8752, 0.3917], ["Si", 0.8757, 0.6273, 0.3867], ["Si", 0.9977, 0.249, 0.3408], ["Si", 0.2472, 0.9977, 0.3424], ["Si", 0.001, 0.7527, 0.3444], ["Si", 0.2528, 0.5013, 0.3438], ["Si", 0.4987, 0.2501, 0.3436], ["Si", 0.7482, 0.9969, 0.3448], ["Si", 0.504, 0.7512, 0.3447], ["Si", 0.7529, 0.5034, 0.342], ["Si", 0.125, 0.125, 0.2994], ["Si", 0.375, 0.375, 0.2994], ["Si", 0.125, 0.625, 0.2994], ["Si", 0.375, 0.875, 0.2994], ["Si", 0.625, 0.125, 0.2994], ["Si", 0.875, 0.375, 0.2994], ["Si", 0.625, 0.625, 0.2994], ["Si", 0.875, 0.875, 0.2994], ["Si", 0.0, 0.0, 0.2567], ["Si", 0.25, 0.25, 0.2567], ["Si", 0.0, 0.5, 0.2567], ["Si", 0.25, 0.75, 0.2567], ["Si", 0.5, 0.0, 0.2567], ["Si", 0.75, 0.25, 0.2567], ["Si", 0.5, 0.5, 0.2567], ["Si", 0.75, 0.75, 0.2567], ["Si", 0.125, 0.375, 0.2139], ["Si", 0.375, 0.125, 0.2139], ["Si", 0.125, 0.875, 0.2139], ["Si", 0.375, 0.625, 0.2139], ["Si", 0.625, 0.375, 0.2139], ["Si", 0.875, 0.125, 0.2139], ["Si", 0.625, 0.875, 0.2139], ["Si", 0.875, 0.625, 0.2139], ["Si", 0.0, 0.25, 0.1711], ["Si", 0.25, 0.0, 0.1711], ["Si", 0.0, 0.75, 0.1711], ["Si", 0.25, 0.5, 0.1711], ["Si", 0.5, 0.25, 0.1711], ["Si", 0.75, 0.0, 0.1711], ["Si", 0.5, 0.75, 0.1711], ["Si", 0.75, 0.5, 0.1711], ["Si", 0.125, 0.125, 0.1283], ["Si", 0.375, 0.375, 0.1283], ["Si", 0.125, 0.625, 0.1283], ["Si", 0.375, 0.875, 0.1283], ["Si", 0.625, 0.125, 0.1283], ["Si", 0.875, 0.375, 0.1283], ["Si", 0.625, 0.625, 0.1283], ["Si", 0.875, 0.875, 0.1283], ["Si", 0.9947, 0.0033, 0.0863], ["Si", 0.2544, 0.251, 0.0843], ["Si", 0.0024, 0.5033, 0.0816], ["Si", 0.2496, 0.7506, 0.0851], ["Si", 0.4992, 0.003, 0.083], ["Si", 0.7471, 0.2522, 0.0837], ["Si", 0.5067, 0.4935, 0.0866], ["Si", 0.7567, 0.7456, 0.0848], ["Si", 0.1365, 0.3799, 0.0395], ["Si", 0.3842, 0.1391, 0.0377], ["Si", 0.1218, 0.8818, 0.0444], ["Si", 0.3853, 0.623, 0.0469], ["Si", 0.6248, 0.376, 0.0387], ["Si", 0.8698, 0.1237, 0.0413], ["Si", 0.6308, 0.8708, 0.0439], ["Si", 0.8836, 0.6335, 0.0356], ["Si", 0.0129, 0.2395, 0.0021], ["Si", 0.22, 0.0326, 0.0043], ["Si", 0.9945, 0.7896, 0.9923], ["Si", 0.2915, 0.491, 0.9989], ["Si", 0.4977, 0.2714, 0.9819], ["Si", 0.7649, 0.9718, 0.9979], ["Si", 0.5198, 0.7311, 0.0026], ["Si", 0.7284, 0.5293, 0.996], ["O", 0.6272, 0.6812, 0.7344], ["O", 0.5843, 0.09, 0.8774], ["Al", 0.7474, 0.3678, 0.6606], ["O", 0.0675, 0.7778, 0.9467], ["O", 0.3672, 0.3643, 0.8733], ["O", 0.0931, 0.3042, 0.5415], ["O", 0.506, 0.0412, 0.6572], ["O", 0.8775, 0.9121, 0.5744], ["Sc", 0.6504, 0.8847, 0.7514], ["O", 0.0636, 0.8257, 0.8364], ["O", 0.3401, 0.2316, 0.5418], ["Sc", 0.7823, 0.6781, 0.6974], ["O", 0.3322, 0.6111, 0.7294], ["Sc", 0.9816, 0.0562, 0.605], ["O", 0.2793, 0.324, 0.4588], ["Al", 0.5203, 0.3303, 0.5918], ["Sc", 0.2785, 0.7795, 0.9359], ["O", 0.7874, 0.9196, 0.8787], ["Al", 0.0165, 0.5143, 0.7373], ["O", 0.3115, 0.8985, 0.8852], ["O", 0.0903, 0.9306, 0.6364], ["O", 0.5952, 0.4645, 0.774], ["O", 0.8511, 0.2641, 0.7901], ["Sc", 0.9609, 0.6878, 0.8167], ["O", 0.677, 0.5188, 0.669], ["O", 0.6217, 0.6318, 0.9826], ["Sc", 0.7407, 0.55, 0.8844], ["Sc", 0.0532, 0.3468, 0.6682], ["Sc", 0.277, 0.7056, 0.6737], ["O", 0.8006, 0.7822, 0.7935], ["Sc", 0.3456, 0.806, 0.7595], ["O", 0.7668, 0.8767, 0.6977], ["Sc", 0.4869, 0.0641, 0.8237], ["Sc", 0.2123, 0.28, 0.8434], ["O", 0.9759, 0.9935, 0.4795], ["O", 0.2703, 0.5152, 0.5427], ["O", 0.0672, 0.0172, 0.8869], ["Sc", 0.4697, 0.4197, 0.8214], ["O", 0.0292, 0.5324, 0.4742], ["Al", 0.8776, 0.3575, 0.8357], ["Sc", 0.1291, 0.0281, 0.6887], ["O", 0.3848, 0.2969, 0.6212], ["O", 0.0935, 0.7937, 0.5416], ["O", 0.4988, 0.0495, 0.475], ["O", 0.3629, 0.6646, 0.8912], ["O", 0.6817, 0.0064, 0.958], ["O", 0.5148, 0.3322, 0.712], ["O", 0.0891, 0.1767, 0.6431], ["O", 0.6443, 0.2893, 0.6257], ["Sc", 0.5801, 0.6015, 0.6211], ["O", 0.5859, 0.8955, 0.8173], ["O", 0.8427, 0.5154, 0.8233], ["O", 0.1119, 0.1313, 0.9866], ["O", 0.1256, 0.0634, 0.5627], ["O", 0.8731, 0.7059, 0.6425], ["O", 0.7768, 0.4808, 0.9496], ["O", 0.6401, 0.6217, 0.4454], ["Sc", 0.9709, 0.8552, 0.8937], ["O", 0.4381, 0.7818, 0.9648], ["O", 0.2989, 0.4152, 0.7963], ["O", 0.6301, 0.2833, 0.9503], ["O", 0.3546, 0.6714, 0.8056], ["Al", 0.2615, 0.5616, 0.7789], ["Sc", 0.4995, 0.921, 0.6079], ["O", 0.4331, 0.1935, 0.9409], ["O", 0.5628, 0.4654, 0.882], ["O", 0.8789, 0.6979, 0.8739], ["O", 0.8964, 0.3938, 0.6363], ["Sc", 0.3059, 0.5098, 0.604], ["O", 0.8682, 0.5822, 0.7412], ["O", 0.4785, 0.8906, 0.7278], ["O", 0.1133, 0.1469, 0.7999], ["O", 0.3575, 0.8511, 0.6441], ["Sc", 0.5126, 0.5211, 0.7161], ["Sc", 0.3026, 0.0857, 0.9134], ["Sc", 0.4627, 0.0885, 0.5326], ["Sc", 0.023, 0.6065, 0.6259], ["O", 0.8751, 0.3775, 0.4406], ["O", 0.4987, 0.4861, 0.5808], ["Sc", 0.0379, 0.1505, 0.5166], ["Sc", 0.4432, 0.2096, 0.6733], ["O", 0.0359, 0.3498, 0.7352], ["Sc", 0.6676, 0.3628, 0.5053], ["O", 0.6388, 0.6749, 0.8462], ["O", 0.4248, 0.588, 0.6537], ["O", 0.8948, 0.1755, 0.5608], ["O", 0.2004, 0.6705, 0.6174], ["Al", 0.72, 0.8184, 0.8418], ["O", 0.2582, 0.571, 0.9573], ["O", 0.8144, 0.7749, 0.4766], ["O", 0.1595, 0.4047, 0.6197], ["O", 0.2351, 0.8642, 0.7122], ["O", 0.7774, 0.4148, 0.5475], ["O", 0.8265, 0.1582, 0.9121], ["O", 0.9482, 0.2952, 0.9592], ["Sc", 0.1775, 0.9853, 0.8344], ["O", 0.3726, 0.8719, 0.4415], ["O", 0.3653, 0.9531, 0.5654], ["O", 0.9792, 0.0974, 0.7236], ["Sc", 0.4225, 0.7837, 0.8499], ["Sc", 0.394, 0.5036, 0.9141], ["O", 0.6233, 0.7786, 0.6159], ["Sc", 0.5416, 0.2674, 0.8918], ["O", 0.8103, 0.0615, 0.6368], ["Al", 0.7172, 0.0424, 0.906], ["O", 0.511, 0.4476, 0.4771], ["O", 0.0727, 0.5437, 0.6857], ["Sc", 0.0151, 0.1883, 0.9043], ["O", 0.4065, 0.4023, 0.9762], ["Al", 0.3875, 0.9564, 0.6873], ["Sc", 0.3528, 0.3874, 0.508], ["O", 0.2626, 0.9656, 0.9612], ["Sc", 0.1277, 0.6159, 0.5183], ["O", 0.6738, 0.0754, 0.7491], ["Al", 0.9978, 0.2113, 0.7662], ["O", 0.1003, 0.588, 0.7782], ["O", 0.0014, 0.5589, 0.5673], ["O", 0.8798, 0.884, 0.9788], ["O", 0.7797, 0.3637, 0.8804], ["O", 0.7227, 0.2256, 0.4702], ["Sc", 0.7128, 0.6028, 0.7869], ["O", 0.5431, 0.2484, 0.8134], ["O", 0.0231, 0.3179, 0.8551], ["Sc", 0.2017, 0.8798, 0.5852], ["O", 0.7671, 0.2676, 0.7033], ["Sc", 0.6632, 0.2668, 0.7594], ["Sc", 0.788, 0.8638, 0.6268], ["Sc", 0.8028, 0.0784, 0.7016], ["Al", 0.7926, 0.3124, 0.9349], ["O", 0.1902, 0.2262, 0.9052], ["O", 0.3412, 0.9235, 0.8048], ["Sc", 0.9299, 0.8505, 0.5184], ["O", 0.3255, 0.1228, 0.8486], ["O", 0.225, 0.698, 0.4726], ["O", 0.5774, 0.2519, 0.547], ["O", 0.1195, 0.1418, 0.4481], ["Sc", 0.9401, 0.3884, 0.5684], ["Sc", 0.7226, 0.154, 0.5842], ["O", 0.6068, 0.0235, 0.5706], ["O", 0.3013, 0.0978, 0.6937], ["Sc", 0.2078, 0.2387, 0.5874]]}, "structure_after_r2scan": {"lattice_angstrom": [[10.88, 0.0, 0.0], [0.0, 10.88, 0.0], [0.0, 0.0, 31.792]], "sites_fractional": [["Si", 0.023, 0.0228, 0.4301], ["Si", 0.2231, 0.235, 0.425], ["Si", 0.9799, 0.483, 0.4287], ["Si", 0.2758, 0.7595, 0.4316], ["Si", 0.4696, 0.9792, 0.4296], ["Si", 0.7797, 0.2674, 0.4249], ["Si", 0.5357, 0.5184, 0.4301], ["Si", 0.7407, 0.7282, 0.4326], ["Si", 0.1198, 0.3779, 0.3843], ["Si", 0.3686, 0.1211, 0.3857], ["Si", 0.1293, 0.8706, 0.3899], ["Si", 0.3824, 0.6211, 0.3883], ["Si", 0.6308, 0.3739, 0.385], ["Si", 0.8808, 0.1204, 0.3849], ["Si", 0.6263, 0.8744, 0.3911], ["Si", 0.8751, 0.6258, 0.3862], ["Si", 0.0, 0.25, 0.3412], ["Si", 0.2461, 0.9968, 0.3426], ["Si", 0.0009, 0.7519, 0.3441], ["Si", 0.2531, 0.5009, 0.3435], ["Si", 0.498, 0.2491, 0.3436], ["Si", 0.7476, 0.9963, 0.3442], ["Si", 0.5037, 0.7506, 0.3442], ["Si", 0.7518, 0.5018, 0.3418], ["Si", 0.125, 0.125, 0.2994], ["Si", 0.375, 0.375, 0.2994], ["Si", 0.125, 0.625, 0.2994], ["Si", 0.375, 0.875, 0.2994], ["Si", 0.625, 0.125, 0.2994], ["Si", 0.875, 0.375, 0.2994], ["Si", 0.625, 0.625, 0.2994], ["Si", 0.875, 0.875, 0.2994], ["Si", 0.0, 0.0, 0.2567], ["Si", 0.25, 0.25, 0.2567], ["Si", 0.0, 0.5, 0.2567], ["Si", 0.25, 0.75, 0.2567], ["Si", 0.5, 0.0, 0.2567], ["Si", 0.75, 0.25, 0.2567], ["Si", 0.5, 0.5, 0.2567], ["Si", 0.75, 0.75, 0.2567], ["Si", 0.125, 0.375, 0.2139], ["Si", 0.375, 0.125, 0.2139], ["Si", 0.125, 0.875, 0.2139], ["Si", 0.375, 0.625, 0.2139], ["Si", 0.625, 0.375, 0.2139], ["Si", 0.875, 0.125, 0.2139], ["Si", 0.625, 0.875, 0.2139], ["Si", 0.875, 0.625, 0.2139], ["Si", 0.0, 0.25, 0.1711], ["Si", 0.25, 0.0, 0.1711], ["Si", 0.0, 0.75, 0.1711], ["Si", 0.25, 0.5, 0.1711], ["Si", 0.5, 0.25, 0.1711], ["Si", 0.75, 0.0, 0.1711], ["Si", 0.5, 0.75, 0.1711], ["Si", 0.75, 0.5, 0.1711], ["Si", 0.125, 0.125, 0.1283], ["Si", 0.375, 0.375, 0.1283], ["Si", 0.125, 0.625, 0.1283], ["Si", 0.375, 0.875, 0.1283], ["Si", 0.625, 0.125, 0.1283], ["Si", 0.875, 0.375, 0.1283], ["Si", 0.625, 0.625, 0.1283], ["Si", 0.875, 0.875, 0.1283], ["Si", 0.9934, 0.0029, 0.0865], ["Si", 0.2525, 0.2518, 0.084], ["Si", 0.0011, 0.5035, 0.0817], ["Si", 0.2486, 0.7505, 0.0856], ["Si", 0.4975, 0.0034, 0.0832], ["Si", 0.7455, 0.2526, 0.0838], ["Si", 0.5054, 0.494, 0.0867], ["Si", 0.7548, 0.7463, 0.0847], ["Si", 0.1311, 0.3784, 0.0388], ["Si", 0.3784, 0.1351, 0.0374], ["Si", 0.118, 0.8777, 0.0447], ["Si", 0.3813, 0.6224, 0.0472], ["Si", 0.6207, 0.3738, 0.0382], ["Si", 0.8652, 0.1211, 0.0416], ["Si", 0.6253, 0.8691, 0.0437], ["Si", 0.8795, 0.6314, 0.0353], ["Si", 0.0076, 0.2346, 0.0023], ["Si", 0.2141, 0.0283, 0.0052], ["Si", 0.9885, 0.7877, 0.9933], ["Si", 0.286, 0.491, 0.9998], ["Si", 0.4884, 0.2692, 0.984], ["Si", 0.7602, 0.9697, 0.9984], ["Si", 0.5147, 0.7282, 0.0023], ["Si", 0.723, 0.5272, 0.9964], ["O", 0.6133, 0.6761, 0.7332], ["O", 0.5691, 0.084, 0.8779], ["Al", 0.7204, 0.3558, 0.6581], ["O", 0.0597, 0.7741, 0.9471], ["O", 0.3548, 0.3626, 0.8741], ["O", 0.0863, 0.3011, 0.5414], ["O", 0.5, 0.0368, 0.6548], ["O", 0.8697, 0.9062, 0.5735], ["Sc", 0.6345, 0.8791, 0.7494], ["O", 0.0486, 0.8252, 0.8354], ["O", 0.3563, 0.2504, 0.5503], ["Sc", 0.7678, 0.6711, 0.6957], ["O", 0.3213, 0.6067, 0.7281], ["Sc", 0.968, 0.0517, 0.6031], ["O", 0.2796, 0.3057, 0.465], ["Al", 0.4844, 0.3136, 0.5859], ["Sc", 0.27, 0.7755, 0.9371], ["O", 0.7708, 0.9107, 0.8785], ["Al", 0.9948, 0.5063, 0.737], ["O", 0.2952, 0.8967, 0.8847], ["O", 0.0828, 0.9298, 0.6335], ["O", 0.5804, 0.4621, 0.774], ["O", 0.8356, 0.2578, 0.7896], ["Sc", 0.9475, 0.6854, 0.8167], ["O", 0.6634, 0.5117, 0.667], ["O", 0.6162, 0.6288, 0.9823], ["Sc", 0.733, 0.5457, 0.8845], ["Sc", 0.0225, 0.3399, 0.667], ["Sc", 0.281, 0.7078, 0.6717], ["O", 0.785, 0.7804, 0.7935], ["Sc", 0.3251, 0.8101, 0.7584], ["O", 0.7503, 0.8715, 0.6964], ["Sc", 0.4698, 0.0622, 0.8242], ["Sc", 0.2002, 0.2797, 0.8446], ["O", 0.971, 0.9922, 0.4787], ["O", 0.2548, 0.5148, 0.5447], ["O", 0.0511, 0.013, 0.8874], ["Sc", 0.458, 0.4139, 0.8219], ["O", 0.026, 0.5337, 0.4735], ["Al", 0.8647, 0.3527, 0.8349], ["Sc", 0.1198, 0.0276, 0.6863], ["O", 0.3592, 0.3063, 0.6255], ["O", 0.0878, 0.7957, 0.5405], ["O", 0.5025, 0.049, 0.4733], ["O", 0.3529, 0.6619, 0.8905], ["O", 0.6761, 0.003, 0.9585], ["O", 0.5056, 0.3294, 0.712], ["O", 0.0759, 0.1728, 0.6415], ["O", 0.6085, 0.2782, 0.6252], ["Sc", 0.5703, 0.5885, 0.6166], ["O", 0.5655, 0.8898, 0.8161], ["O", 0.8295, 0.51, 0.8224], ["O", 0.1076, 0.1273, 0.9865], ["O", 0.1175, 0.0644, 0.5612], ["O", 0.8596, 0.7055, 0.6416], ["O", 0.7686, 0.4764, 0.9497], ["O", 0.6387, 0.6206, 0.4455], ["Sc", 0.9577, 0.8483, 0.8947], ["O", 0.4332, 0.7779, 0.9638], ["O", 0.2863, 0.4162, 0.7972], ["O", 0.6189, 0.2803, 0.9503], ["O", 0.3279, 0.6772, 0.8042], ["Al", 0.2463, 0.5597, 0.7774], ["Sc", 0.4914, 0.917, 0.605], ["O", 0.4195, 0.194, 0.9416], ["O", 0.5528, 0.4597, 0.8812], ["O", 0.8766, 0.6875, 0.8747], ["O", 0.867, 0.368, 0.6321], ["Sc", 0.2908, 0.5005, 0.6057], ["O", 0.8497, 0.5802, 0.7417], ["O", 0.4626, 0.8847, 0.7253], ["O", 0.0971, 0.1393, 0.7994], ["O", 0.3477, 0.8538, 0.6406], ["Sc", 0.5013, 0.5186, 0.715], ["Sc", 0.2883, 0.084, 0.9145], ["Sc", 0.4656, 0.0885, 0.53], ["Sc", 0.013, 0.61, 0.6251], ["O", 0.8777, 0.3752, 0.4407], ["O", 0.48, 0.4745, 0.5777], ["Sc", 0.0261, 0.152, 0.5146], ["Sc", 0.4406, 0.21, 0.6711], ["O", 0.017, 0.3425, 0.735], ["Sc", 0.6648, 0.3615, 0.5028], ["O", 0.6312, 0.6701, 0.8461], ["O", 0.4198, 0.5855, 0.6519], ["O", 0.885, 0.1719, 0.559], ["O", 0.1916, 0.6599, 0.621], ["Al", 0.7, 0.8179, 0.8402], ["O", 0.2526, 0.572, 0.9579], ["O", 0.8099, 0.7727, 0.4754], ["O", 0.1318, 0.4021, 0.619], ["O", 0.2227, 0.8648, 0.709], ["O", 0.7686, 0.4179, 0.5463], ["O", 0.8112, 0.1551, 0.9099], ["O", 0.9364, 0.285, 0.9593], ["Sc", 0.1587, 0.9843, 0.8345], ["O", 0.373, 0.8702, 0.4435], ["O", 0.3598, 0.9616, 0.5629], ["O", 0.9654, 0.0927, 0.7219], ["Sc", 0.4004, 0.7845, 0.8491], ["Sc", 0.3872, 0.5029, 0.9147], ["O", 0.6105, 0.7688, 0.6128], ["Sc", 0.5276, 0.2622, 0.894], ["O", 0.8002, 0.0569, 0.6356], ["Al", 0.7044, 0.0365, 0.9059], ["O", 0.506, 0.4499, 0.4765], ["O", 0.0314, 0.5292, 0.6835], ["Sc", 0.9994, 0.1847, 0.9035], ["O", 0.3994, 0.4026, 0.9767], ["Al", 0.3789, 0.9569, 0.6843], ["Sc", 0.3502, 0.3999, 0.5089], ["O", 0.2567, 0.9612, 0.9617], ["Sc", 0.1209, 0.6176, 0.5174], ["O", 0.6587, 0.0696, 0.7477], ["Al", 0.9826, 0.2041, 0.7656], ["O", 0.0844, 0.5833, 0.7757], ["O", 0.9902, 0.5608, 0.567], ["O", 0.8752, 0.8829, 0.9787], ["O", 0.7721, 0.3616, 0.8806], ["O", 0.7286, 0.2225, 0.4704], ["Sc", 0.6998, 0.5986, 0.7868], ["O", 0.5271, 0.2415, 0.8116], ["O", 0.0105, 0.3131, 0.8536], ["Sc", 0.1928, 0.8916, 0.5812], ["O", 0.749, 0.2596, 0.7014], ["Sc", 0.6496, 0.2603, 0.7587], ["Sc", 0.7729, 0.8589, 0.6244], ["Sc", 0.7883, 0.0718, 0.7001], ["Al", 0.7806, 0.3085, 0.9351], ["O", 0.1749, 0.2236, 0.9051], ["O", 0.3232, 0.9283, 0.8033], ["Sc", 0.9215, 0.8493, 0.5166], ["O", 0.3113, 0.1227, 0.8496], ["O", 0.231, 0.6923, 0.4737], ["O", 0.581, 0.2465, 0.5446], ["O", 0.1164, 0.1391, 0.4478], ["Sc", 0.9304, 0.3888, 0.5677], ["Sc", 0.7119, 0.157, 0.5831], ["O", 0.6031, 0.0198, 0.5692], ["O", 0.2933, 0.0965, 0.6898], ["Sc", 0.1922, 0.2392, 0.5891]]}, "definitions": "The barrier for holes is the channel's valence edge less the insulator's, and that for electrons is the insulator's conduction edge less the channel's. By our own rule, the glass's valence edge passes over one filled level for every 20 anions, which in oxides usually puts it 0.2 to 0.7 eV under the highest, and with nitrogen can put it further. Its conduction edge passes over up to as many empty levels that are spread over fewer than ten atoms.", "run_times": ["r²SCAN and HSE06 on the channel's crystal in our DFT code (8 atoms): 26 s on 16 vCPUs (Intel Xeon).", "melt, quench and vibrations of the glass with PET-MAD, 6 runs (110 atoms): 2,242 to 2,596 s each on 4 vCPUs (AMD EPYC).", "r²SCAN relaxation of the glass in our DFT code, 6 runs (110 atoms): 73 to 520 s each on 16 vCPUs (AMD EPYC, Intel Xeon).", "levels of the glass in our DFT code, once with HSE06 and twice with dielectric-dependent PBE0, 6 runs (110 atoms): 226 to 497 s each on 16 vCPUs (AMD EPYC, Intel Xeon).", "melt and quench of the insulator on the channel with PET-MAD, 10 runs (229 atoms): 603 to 1,257 s each on 16 vCPUs (AMD EPYC, Intel Xeon).", "r²SCAN relaxation of the stack in our DFT code, 10 runs (229 atoms): 97 to 356 s each on 16 vCPUs (AMD EPYC, Intel Xeon)."]}